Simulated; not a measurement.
{"formula": "K2LaNpS4", "space_group": "P2/m", "property": "refractive index and optical absorption", "method": {"name": "r²SCAN+rVV10 by independent particles, moved to HSE06's gap, without excitons, local fields, phonons or spin–orbit coupling", "program": "dft", "known_error": "In our test on PbTe, whose gap spin–orbit coupling nearly closes, this method falsely made it a solar cell of 28% efficiency."}, "notes": ["Spin–orbit coupling, which is left out, splits a partly filled f shell, and may change the gap and this spectrum markedly.", "The onsets share the error of HSE06's gap. We have no test on such magnets, and in our tests on four magnetic dioxides of actinides HSE06 missed the measured gap by 0.3 eV on average.", "The remaining notes are on the crystal's structure and ground state.", "A partly filled 5f shell has several states in r²SCAN, and a calculation can end in one that is up to 0.1 eV per atom above the lowest, with another gap and another ranking of the magnetic orders.", "The ground state's moments on neptunium are the spins alone, without the orbital moments that spin–orbit coupling brings. The real moments on neptunium, and their order, may be quite different, or they may vanish.", "r²SCAN puts the filled 5f levels of neptunium too high and the empty ones too low, so the real gap may be much wider than r²SCAN's.", "The ground state's two gaps alone don't show whether spin–orbit coupling has inverted the bands.", "With spin–orbit coupling a gap in r²SCAN+rVV10 is usually too narrow, unless the bands are inverted, so it needn't be nearer the real one than the gap without.", "r²SCAN+rVV10 can choose the wrong magnetic order, or give one to a crystal that really has none."], "caution": "Some of these results are doubtful; see the notes after them.", "structure": {"cell": {"a": 7.294, "b": 4.208, "c": 7.664, "beta": 108.43}, "sites": [["K", "1a", 0, 0, 0], ["K", "1e", 0.5, 0.5, 0], ["La", "1f", 0, 0.5, 0.5], ["Np", "1g", 0.5, 0, 0.5], ["S", "2m", 0.243, 0, 0.7116], ["S", "2n", 0.2688, 0.5, 0.2907]], "relaxed_in": "r²SCAN+rVV10", "starting_structure": "a calculated one from the Alexandria database"}, "values": {"refractive_index_at_long_wavelengths": 2.2, "electronic_permittivity": 4.84, "refractive_index_at_589_nm": 2.43, "refractive_index_at_589_nm_by_polarisation": {"perpendicular to the ab plane": 2.18, "along b": 2.45, "along a": 2.65}, "birefringence_at_long_wavelengths": 0.23, "birefringence_at_589_nm": 0.467, "abbe_number": null, "onset_of_direct_absorption_at_1_per_μm_eV": 2.25, "onset_above_band_gap_eV": 0.31, "onset_of_direct_absorption_at_10_per_μm_eV": 2.53, "direct_absorption_at_589_nm_per_μm": 0.53, "efficiency_of_an_ideal_solar_cell_0.5_μm_thick_by_direct_absorption_percent": 17.6}, "ground_state": {"method": "r²SCAN+rVV10", "program": "dft", "energy_above_hull_meV_per_atom": 1, "magnetic_order": "antiferromagnetic", "kind_of_order_is_decided_in_this_method": false}, "notes_on_the_results": {"notes": ["Spin–orbit coupling takes much of r²SCAN+rVV10's gap, so this spectrum, which lacks it, may be far from the real one.", "Every transition is moved up by 0.96 eV, which makes the least direct gap 1.95 eV, as in HSE06. That is also its band gap.", "The transition across r²SCAN+rVV10's least direct gap is weak: its Kane energy 2|p|²/m is 0.04 eV, as a mean over polarisations. The first transition at that point whose mean Kane energy is 1 eV or more lies 2.26 eV higher.", "Some polarisation reaches 1 per μm at 2.03 eV, and at 2.32 eV all of them do, a spread of 0.29 eV. The first polarisation lies at 30° from a and the last nearly perpendicular to the ab plane, 68° apart.", "Up to 9 eV, the mean ε₂, smoothed by 0.1 eV, has peaks of 2.2 at 2.7 eV, 5.2 at 5.9 eV and 6.9 at 8.0 eV.", "Light of 589 nm lies above the direct gap, so the index there is the real part of a complex one, which we haven't tested and which can change fast with the wavelength. The mean index rises by 0.1379 from 656 to 486 nm, for an Abbe number of 10.4, which doesn't count, since the crystal absorbs at or near those wavelengths.", "Sunlight (AM1.5G) offers 15.8 mA/cm² above the band gap of 1.95 eV, of which a film 500 nm thick on a mirror, with no reflection at its front, absorbs 11.7. With only the radiative loss of a perfect absorber with that gap, a film's efficiency would be 17.6%.", "In a magnet one shift for all transitions is crude, and those within an ion's own shell, which colour many such crystals, are missing. With Np, spin–orbit coupling could lower the edge by anything from almost nothing to about 1.2 eV, and no value from this spectrum is corrected for that. If p, d or f levels of Np form a band edge, spin–orbit coupling mixes them, which can brighten a weak or forbidden transition, though not one that parity forbids, and can shrink the spread between polarisations. r²SCAN+rVV10 misplaces the f levels of La and Np, so the transitions from or to them are unreliable.", "The remaining notes are on the crystal's structure and ground state.", "The magnetic order is undecided, since the lowest states are too close to rank with confidence.", "The gap depends on the order: in r²SCAN+rVV10 and on the same k-points, another state, with a net moment of 4.0 μB per formula unit, has a gap that is 0.16 eV narrower."]}, "run_times": {"this_property": ["HSE06 single point with band energies, with its SCF unconverged (16 atoms, 18 k-points, bands at 7 k-points, spin-polarised): 80 s on 16 vCPUs (Intel Xeon).", "HSE06 single point with band energies, 2 runs (16 atoms, 18 k-points, bands at 7 k-points, spin-polarised): 11 to 14 min each on 16 vCPUs (Intel Xeon).", "PBEsol+U single point, 3 runs (16 atoms, 6 k-points, spin-polarised): 14 s to 3.0 min each on 4 vCPUs (Intel Xeon), summing to 4.1 min.", "PBEsol+U search for the lowest filling of the orbitals (16 atoms, 6 k-points, spin-polarised, light settings): 2.8 min on 4 vCPUs (Intel Xeon).", "r²SCAN+rVV10 single point with independent-particle optics, 2 runs (16 atoms, 100 k-points, spin-polarised): 67 s (1 k-point for the optics, 73 empty bands) and 40 min (128 empty bands, k·p interpolation between the k-points) on 16 vCPUs (Intel Xeon).", "Together these used 18 vCPU-hours."]}}